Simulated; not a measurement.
{"formula": "RbHg5Br11", "space_group": "C2/m", "property": "spin–orbit splittings at the band edges", "method": {"name": "r²SCAN with spin–orbit coupling", "program": "dft", "known_error": "In our tests on 11 semiconductors with no atom heavier than tellurium, r²SCAN's split-off energies were typically 5% under the measured ones (in Carrier and Wei, arXiv:cond-mat/0403409), while its gaps are usually too narrow, and its spin splittings have had only one test against measurement (Sakano et al., arXiv:1205.3005)."}, "notes": ["The bands, and so the gap, were made self-consistent with spin–orbit coupling, with no atom moved.", "The crystal has an inversion, which with time reversal keeps every level twofold, so no band's spins are split.", "Coordinates of k are in the reciprocal axes of the conventional cell.", "The remaining notes are on the crystal's structure and ground state.", "The gap of a halide in r²SCAN+rVV10 is typically 25 to 35% too narrow, by our tests."], "structure": {"cell": {"a": 12.069, "b": 14.843, "c": 6.799, "beta": 118.24}, "sites": [["Rb", "2a", 0, 0, 0], ["Hg", "2b", 0, 0.5, 0], ["Hg", "8j", 0.1855, 0.1668, 0.6836], ["Br", "2c", 0, 0, 0.5], ["Br", "4i", 0.3526, 0, 0.5971], ["Br", "8j", 0.0757, 0.2214, 0.2935], ["Br", "8j", 0.2037, 0.3768, 0.9198]], "relaxed_in": "r²SCAN+rVV10", "starting_structure": "a calculated one from the Alexandria database"}, "values": {"r²SCAN_gap_without_the_coupling_eV": 2.51, "r²SCAN_gap_with_the_coupling_eV": 2.42, "valence_top_at": "zone-boundary point k = (1, 0, −0.5)", "conduction_bottom_at": "Γ", "valence_spin_splitting_meV": 0, "valence_spin_splitting_coefficient_α_eV_Å": 0, "conduction_spin_splitting_meV": 0, "conduction_spin_splitting_coefficient_α_eV_Å": 0}, "ground_state": {"method": "r²SCAN+rVV10", "program": "dft", "energy_above_hull_meV_per_atom": 1, "magnetic_order": "none"}, "notes_on_the_results": {"notes": ["Without the coupling, neither edge is a threefold level that lies clear of the other bands, so no split-off energy is given."]}, "run_times": {"this_property": ["r²SCAN single point (17 atoms, 24 k-points): 23 s on 4 vCPUs (Intel Xeon).", "r²SCAN single point (17 atoms, 72 k-points): 9 s on 16 vCPUs (Intel Xeon).", "r²SCAN single point with band energies, 2 runs (17 atoms, 24 k-points): 8 s (bands at 26 k-points) and 17 s (bands at 51 k-points) on 16 vCPUs (Intel Xeon).", "r²SCAN+SOC single point with band energies (17 atoms, 24 k-points, with a search for the band edges over many further k-points): 34 s on 16 vCPUs (Intel Xeon).", "Together these used 20 vCPU-minutes."]}}